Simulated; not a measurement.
{"title": "A matched pair for the selective deposition of SiO₂: Si(NCO)₄, with no inhibitor, on Cu(111) and on Si₃N₄", "precursor": "Si(NCO)₄ [tetrakis(isocyanato)silane]", "series": ["Selective deposition: each precursor, with no inhibitor, on two surfaces. The first is bare Cu(111), and the second is amorphous Si₃N₄ with 4.3 NH₂ and 4.3 NH per nm²"], "method": "Plane-wave PAW DFT, on periodic slabs. Learned potentials quenched any glass and proposed the poses and paths, and r²SCAN+rVV10 refined the lowest, so it gives the structures, bond lengths and charges. The other functionals' energies are single points on those structures, with hybrids only where the slab has a gap. A lower pose or path may exist, and only a few sorts of first reaction were searched.", "known_errors": "Such calculations failed our test of whether they predict a measured selectivity. A kinetic rule, which we fixed beforehand, turned their energies into a call of growth on one surface, on the other, or with no selectivity. It was right for 22 of 50 published cases (44%), where always saying “no selectivity” is right for 25. Of the 25 selective cases it got 6 and had 3 backwards, and it called 9 of the other 25 selective. Where all the functionals agreed it was right for 19 of 38. On 24 further cases it got 11, as does that same guess. This tests the slabs, the energies and that rule together, and says nothing of any one energy's accuracy. The simpler comparisons of rates that are given here weren't tested themselves, and neither they nor the methods' agreement should be read as a forecast of whether or where a film grows. Each surface is one small, ideal patch, which is taken to stay as it is. A rate is that of the most reactive site that was found, however scarce, so a face with few such sites can seem as reactive as one with many. Steps, grain boundaries, dirt, later reactions, the precursor's decomposition in the gas and the growth of nuclei are left out, so a ratio of first steps' rates isn't a film's selectivity. This method's transition states missed our check against measurements: r²SCAN+rVV10 put 18 of 19, mostly of small molecules on silicon and metals, lower against the gas than experiments do, and was off by 0.38 eV on average (76% of their mean size, or 3.7 decades in a rate at 250 °C), and rev-vdW-DF2 by 0.30 eV (59%). A second check judged r²SCAN+rVV10's mean errors by pass marks that we fixed beforehand. Its measurements are mostly of small molecules, and its desorptions mostly of weakly bound ones, near 200 K. The 55 free-energy barriers to desorption from metals were 22% off, mostly too high, which passes, but is no better than guessing one value for all (rev-vdW-DF2 was 30% off, mostly too low, and misses). Without Au and Ag r²SCAN+rVV10's error is 32%, which would miss. The 31 on bare oxides and graphite were 18% off, which passes (rev-vdW-DF2 was 29% off, and misses). The 20 prefactors of desorption were 1.5 decades off, mostly too high, which only just passes, but is no better than guessing one value for all. The 16 free-energy barriers to a first reaction on metals were 26% off, mostly too low, which misses (rev-vdW-DF2 was 26% off, mostly too low, and misses). The 14 free-energy barriers to a layer's decomposition on metals were 51% off, mostly too high, which misses, and is no better than guessing one value for all (rev-vdW-DF2 was 50% off, and misses). The worst was four times too high, in a perfect layer that left its fragments no free site, and 3 more layers gave no value. The 10 chances that a precursor reacts at a collision were 4.2 decades off, too high in 8, which misses, and is no better than guessing one value for all (rev-vdW-DF2 was 4.0 decades off, too high in 8, and misses). About half of those references are our estimates from the dose that saturates a face, whereas the calculation is for its best site. The 12 chances that H₂ or CH₄ reacts at a collision with a metal were 1.6 decades off, too high in 12, which passes (rev-vdW-DF2 was 1.0 decades off, too high in 10, and passes). The 43 full layers' densities were 27% off, which misses. On metals the outcome was right for 42 of 43 molecules that react on heating, and 18 of 27 that leave whole, which misses. Another 5 of its slowest cases hadn't ended. No rate was checked for a precursor of Mo, Ru or Hf, on a native oxide, or for any precursor on a layer. The Si₃N₄ slab isn't in its lowest form. The values here count from the slab as it was prepared, unless they say otherwise.", "definitions": "Energies are electronic ones, in eV, with no zero-point term. A binding energy, a top and a reaction energy count from the surface and the molecule apart, and are negative where they lie lower. A reaction's top is its highest saddle, or what stands in for one, and its products may lie higher still. Its barrier is that top above the whole molecule's bound state, as it's given. No barrier was searched between that state and the gas or a path's start, so the desorption barrier is taken as the binding's size. A reaction's values are those of the site where its path was followed, and its product may lie lower at another. A table of the fastest reaction's rates takes each method's own fastest at each temperature. A star marks what is bound to the surface, and ·H a molecule or ligand that has taken up a hydrogen.", "rates": {"about": "Rates are by transition-state theory, from each named method's energies on r²SCAN+rVV10's structures, with a value for each temperature. The spread is the range of the methods' logarithms. rev-vdW-DF2 and optB88-vdW are close kin, so their agreement shows little. Gases are ideal, with their translation, rigid rotation, symmetry number and spin. Calculated vibrations are r²SCAN+rVV10's harmonic ones, of the whole molecule and of the surface's light atoms that it engages. A small imaginary one counts as real, and any under 50 cm⁻¹ is raised to that. Estimated vibrations come from a rule of ours, which turns a gas's rigid motions into soft vibrations and is fitted to calculated ones, so their prefactors are only typical ones. On 919 calculated states, most of them outside that fit, it misses the free energy's thermal part by 12% on average (about 13-fold in a rate at 280 °C), and by far more with bulky ligands, so it's shifted to match a like calculated state where there is one. Every site is taken to cover 0.2 nm², to match the calculated one, to ignore its neighbours and to trap each molecule that strikes it while it's empty. Desorption follows from that by detailed balance. “At once” marks a constant over kT/h, about 10¹³ s⁻¹, where this theory fails and no spread is given. A reaction's rate is how fast an unreacted site is converted for good, if that were its only reaction. A product can fall back until its by-product leaves, or until a further step uses it up, which is assumed to take a second. Only the time that a site spends unreacted is counted, so a rate can exceed that step's. The rate includes the wait for a molecule, so it can't exceed the collisions, and methods that all reach that limit may still differ on the barrier. Tunnelling, other conformers and a weakly bound molecule's free gliding are left out, so the spread isn't the whole error. These are single steps on an ideal face, and not rates of growth.", "celsius": [150, 250, 350], "pressures_Pa": {"precursor": 10}}, "surfaces": {"Cu(111)": {"is": "bare Cu(111)", "work_function_eV": {"r²SCAN+rVV10": 4.93}}, "Si₃N₄": {"is": "amorphous Si₃N₄ with 4.3 NH₂ and 4.3 NH per nm²", "note": "This is one patch of 1.2 nm² of one glass, whose sites differ from each other and from other patches'. Its top has tetrahedra that share an edge, which may be unusually reactive.", "slab's_band_edges_from_the_vacuum_eV": {"r²SCAN+rVV10": {"highest_filled": -4.53, "lowest_empty": -0.76}, "HSE06-D3(BJ)": {"highest_filled": -5.15, "lowest_empty": -0.75}}}}, "precursor_on_the_clean_surfaces": {"Cu(111)": {"cell": "0.88 nm², 64 atoms before the gas, 4×4 k-points and 540 eV", "whole_molecule": {"held_by": "no bond or hydrogen bond, going by distances", "shortest_distances_Å": {"its N to the face's Cu": 3.08}, "bader_charge_of_the_bound_molecule_e": -0.1, "binding_energy_eV": {"r²SCAN+rVV10": -0.8, "rev-vdW-DF2": -0.54, "optB88-vdW": -0.74, "spread": "0.26 eV (32%)"}, "vibrations": "calculated", "desorption": {"log10_prefactor_per_second_at_250_C": 17.4, "log10_rate_constant_per_second": {"r²SCAN+rVV10": [9.0, 10.7, 11.7], "rev-vdW-DF2": [12.2, "at once", "at once"], "optB88-vdW": [9.7, 11.2, 12.2], "spread": [3.2, null, null]}}}, "fastest_reaction_by_r²SCAN+rVV10_at_250_C": {"equation": "Si(NCO)₄ → Si(NCO)₃* + NCO*", "doubts": ["Some of these results are doubtful; see the notes after them."], "sort": "scission of its Si–NCO bond", "lengths_at_its_top_Å": {"Si–N, parting": 1.81}, "bader_charge_of_the_gas's_atoms_at_its_end_e": -0.8, "barrier_eV": {"r²SCAN+rVV10": 1.08, "rev-vdW-DF2": 1.13, "optB88-vdW": 1.21, "spread": "0.13 eV (12%)"}, "top_eV": {"r²SCAN+rVV10": 0.28, "rev-vdW-DF2": 0.59, "optB88-vdW": 0.46, "spread": "0.31 eV (111%)"}, "reaction_energy_eV": {"r²SCAN+rVV10": -1.02, "rev-vdW-DF2": -0.45, "optB88-vdW": -0.56, "spread": "0.57 eV (56%)"}, "vibrations": "calculated", "log10_prefactor_per_second_at_250_C": 11.4, "notes_on_the_results": {"doubts": ["Its saddle is DFT's version of a proposed path's top, and wasn't joined to the reactants and the product, so a higher one may lie on the way."]}}, "log10_rate_of_the_fastest_reaction_per_site_per_second": {"r²SCAN+rVV10": [-5.7, -5.2, -6.4], "rev-vdW-DF2": [-9.7, -10.3, -11.0], "optB88-vdW": [-8.3, -9.2, -10.0], "spread": [4.0, 5.1, 4.6]}}, "Si₃N₄": {"cell": "1.16 nm², 105 atoms before the gas, 1×1 k-points and 540 eV", "whole_molecule": {"held_by": "2 hydrogen bonds between its O and the face's H", "shortest_distances_Å": {"its O to the face's H": 2.14}, "bader_charge_of_the_bound_molecule_e": -0.06, "binding_energy_eV": {"r²SCAN+rVV10": -0.98, "rev-vdW-DF2": -0.81, "optB88-vdW": -1.07, "HSE06-D3(BJ)": -1.08, "ωB97M-V": -1.07, "spread": "0.27 eV (28%)"}, "vibrations": "calculated", "desorption": {"log10_prefactor_per_second_at_250_C": 19.4, "log10_rate_constant_per_second": {"r²SCAN+rVV10": [9.0, 11.0, 12.3], "rev-vdW-DF2": [11.0, 12.6, "at once"], "optB88-vdW": [8.0, 10.2, 11.7], "HSE06-D3(BJ)": [7.8, 10.1, 11.5], "ωB97M-V": [7.9, 10.1, 11.6], "spread": [3.2, 2.5, null]}}}, "fastest_reaction_by_r²SCAN+rVV10_at_250_C": {"equation": "N–H* + Si(NCO)₄ → N–Si(NCO)₃* + HNCO", "sort": "exchange of its NCO with the face's N–H", "lengths_at_its_top_Å": {"N–H, parting": 1.04, "Si–N, parting": 2.55, "H–N, forming": 2.29, "Si–N, forming": 1.78}, "barrier_eV": {"r²SCAN+rVV10": 0.42, "rev-vdW-DF2": 0.42, "optB88-vdW": 0.41, "HSE06-D3(BJ)": 0.42, "ωB97M-V": 0.43, "spread": "0.02 eV (5%)"}, "top_eV": {"r²SCAN+rVV10": -0.56, "rev-vdW-DF2": -0.4, "optB88-vdW": -0.66, "HSE06-D3(BJ)": -0.66, "ωB97M-V": -0.64, "spread": "0.26 eV (46%)"}, "reaction_energy_with_the_by_product_in_the_gas_eV": {"r²SCAN+rVV10": -0.83, "rev-vdW-DF2": -0.73, "optB88-vdW": -0.93, "HSE06-D3(BJ)": -0.96, "ωB97M-V": -0.92, "spread": "0.23 eV (28%)"}, "desorption_barrier_of_the_by_product_eV": {"r²SCAN+rVV10": 0.58, "rev-vdW-DF2": 0.5, "optB88-vdW": 0.61, "HSE06-D3(BJ)": 0.59, "ωB97M-V": 0.57, "spread": "0.11 eV (19%)"}, "vibrations": "calculated", "log10_prefactor_per_second_at_250_C": 11.1}, "log10_rate_of_the_fastest_reaction_per_site_per_second": {"r²SCAN+rVV10": [1.5, 0.4, -0.3], "rev-vdW-DF2": [-0.4, -1.1, -1.6], "optB88-vdW": [2.8, 1.4, 0.5], "HSE06-D3(BJ)": [2.7, 1.4, 0.5], "ωB97M-V": [2.5, 1.2, 0.3], "spread": [3.2, 2.5, 2.1]}, "other_reactions": [{"equation": "Si(NCO)₄ → SiC₄N₄O₄*, with new covalent bonds", "doubts": ["Some of these results are doubtful; see the notes after them."], "r²SCAN+rVV10": {"top_eV": -0.13, "reaction_energy_eV": -1.91}, "notes_on_the_results": {"doubts": ["Bonds changed as its surface was relaxed, so that may differ from its description."]}}]}}, "comparison": {"about": "These are calculated steps on ideal slabs, and no forecast of whether or where a film grows, even where the methods agree. A rule that we built on such steps called 22 of 50 published cases of selective deposition rightly (44%), where always saying “no selectivity” gets 25. What follows comes from the same states as the rates above. The precursor's uptake is how often an empty site gains it for at least a second. Where the bound molecule stays that long, every collision is assumed to count, less any that a calculated saddle before that state turns back. Otherwise it's the collisions times the chance of its likeliest reaction that leaves its central atom there. It has a range where a product can fall back or carry that atom off, or where the whole molecule, if it ignored its neighbours, would fill most sites but leaves within a second, as the further step that uses that state up takes a second or no time. Where r²SCAN+rVV10 has a by-product leave within that second, its calculated exit is the further step, and gives no range.", "log10_of_the_precursor's_uptake_on_Cu(111)_over_that_on_Si₃N₄": {"r²SCAN+rVV10": [-7.3, -5.7, "-6.0 to -4.2"], "rev-vdW-DF2": [-9.3, "-9.2 to -6.9", "-9.3 to -5.4"], "optB88-vdW": [-11.0, "-10.6 to -8.2", "-10.5 to -6.5"], "spread": [3.7, 4.9, 4.5]}, "at_250_C": "By r²SCAN+rVV10, on Cu(111) the precursor is taken up by reacting (Si(NCO)₄ → Si(NCO)₃* + NCO*), at about 10^-5 s⁻¹. On Cu(111) part of that reaction's way has no calculated top, so the rate may be too high. On Si₃N₄ the precursor is taken up by reacting (N–H* + Si(NCO)₄ → N–Si(NCO)₃* + HNCO), at about 10^0 s⁻¹. Its calculated uptake is at least tenfold faster on Si₃N₄ by all 3 methods."}, "run_times": {"about": "Measured hours of all the calculations that this pair draws on, most of which other records share. A card is a GPU.", "programs": ["dft", "dft", "PET-MAD-S 1.6.0", "simple-dftd3 1.7"], "r²SCAN+rVV10": {"core_hours": 606.63}, "rev-vdW-DF2": {"core_hours": 19.21}, "optB88-vdW": {"core_hours": 12.6}, "HSE06-D3(BJ)": {"core_hours": 17.52, "card_hours": 0.01}, "ωB97M-V": {"core_hours": 44.7, "card_hours": 0.01}, "searches, and other runs": {"core_hours": 94.27, "card_hours": 0.07}}}